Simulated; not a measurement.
{"formula": "Sr2PtAu3Zn4", "space_group": "P-4m2", "property": "optical response and colour of a metal", "method": {"name": "r²SCAN", "program": "dft", "known_error": "In our tests on 21 metals, its reflectance near 633 nm missed the measured one by 4 percentage points in the median, but by 19 to 28 in copper, TiN and AuAl₂, and in an earlier test by 38 in VN."}, "notes": ["The spectrum is that of independent particles, without local fields or spin–orbit coupling. The free electrons' damping isn't calculated, but taken as 0.1 eV. The transitions between bands are smeared by 0.1 eV, and their lifetimes, which would smooth peaks and dips, are left out.", "A reflectance is a flat surface's at normal incidence, and the colour is that of its mirror reflection in daylight. They and ε are means over polarisations. The film is free-standing and has that mean ε, and the sunlight is AM1.5G. The sphere is far smaller than the wavelength, and a value for a range is a mean over photon energy.", "r²SCAN puts the filled d bands of Au too high, so any transitions from them begin too low, in a true metal by some tenths of an eV.", "The lowest plasmon is taken as the first energy at which ε₁ rises through zero with an ε₂ under 2, or under 5 if that zero is sharp. The strongest peak of energy loss can lie far higher. Over 8 eV ε₁ often grazes zero, so the plasmon can be many eV wide, and another zero could have counted. Its energy hasn't been tested against measurement."], "values": {"unscreened_plasma_energy_of_free_electrons_eV": 5.17, "least_unscreened_plasma_energy_over_polarisations_eV": 3.64, "polarisation_of_plasmon_and_onset": "across c", "lowest_plasmon_eV": 10.49, "interband_onset_eV": null, "reflectance_percent": {"450 nm": 63, "550 nm": 70, "633 nm": 70, "650 nm": 70}, "permittivity_at_633_nm": {"ε1": -14, "ε2": 16}, "interband_ε2": {"0.5 eV": 87, "0.75 eV": 50, "1 eV": 34, "1.25 eV": 25, "1.5 eV": 19, "2 eV": 14, "3 eV": 6.1, "5 eV": 4.4}, "plasmonic_quality_−ε1/ε2_at_633_nm": 0.87, "colour_CIELAB": {"L*": 86, "a*": 0, "b*": 5, "C*": 5}, "sunlight_absorbed_by_an_opaque_piece_percent": 28, "daylight_through_a_10_nm_film_percent": 31, "width_of_hyperbolic_range_eV": 0.0, "absorption_of_a_small_sphere_in_water_um2_per_um3": {"400 to 700 nm": 24, "700 to 1350 nm": 4.3}, "mean_interband_ε2_from_800_to_2500_nm": 40}, "structure": {"cell": {"a": 4.532, "c": 10.142}, "sites": [["Sr", "2g", 0, 0.5, 0.2406], ["Pt", "1a", 0, 0, 0], ["Au", "1b", 0.5, 0.5, 0], ["Au", "2g", 0, 0.5, 0.6282], ["Zn", "1c", 0.5, 0.5, 0.5], ["Zn", "1d", 0, 0, 0.5], ["Zn", "2g", 0, 0.5, 0.8811]], "relaxed_in": "r²SCAN", "starting_structure": "a calculated one from the Alexandria database"}, "ground_state": {"method": "r²SCAN", "program": "dft", "energy_above_hull_meV_per_atom": 31, "magnetic_order": "none"}, "notes_on_the_results": {"notes": ["The free electrons' plasma energy is 5.17 eV (5.8 across c and 3.6 along c). The plasmon is given for light polarised across c, where the crystal conducts best. That polarisation's ε₁ first rises through zero at 4.67 eV, but with an ε₂ of 3.4 that is too damped to count as a plasmon. With such a loss a zero counts only if its width is under a fifth of its energy, and this one's width is 3.62 eV. The lowest zero that is sharp, or has little loss, is the plasmon at 10.49 eV.", "Up to 8 eV, the mean ε₂ of the transitions between bands has a local peak of 4.6 at 5.7 eV. For light polarised across c, the ε₂ of the transitions between bands is already over 1 at 0.3 eV, the lowest energy that is looked at, so no onset is given. A clear window, in which it stays under 1 just above the plasmon, is looked for only where the plasmon lies under 5 eV.", "Between 0.5 and 5 eV, a small sphere of it in water absorbs with its most prominent peak at 3.88 eV, where its cross-section for each volume is 103 μm² per μm³ and ε is −2.9 + 3.6i for the polarisation that absorbs most. The sphere's plasmon needs ε₁ near −3.5 and a small ε₂.", "From 5.06 eV to 5.70 eV, ε₁ is negative for one polarisation and positive for another, and that is the widest of several such stretches. But to count as hyperbolic it has to be larger in size than ε₂ in both, and no such range is 0.05 eV wide. Within that stretch it comes nearest at 5.62 eV, where ε is −0.28 + 4.2i across c and 0.38 + 5.4i along c."]}, "run_times": {"this_property": ["r²SCAN single point with independent-particle optics (10 atoms, 294 k-points, 147-point k-mesh for the optics, 151 bands, k·p interpolation between the k-points): 89 s on 4 vCPUs (AMD EPYC)."]}}